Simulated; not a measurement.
{"formula": "NaTlPaCl6", "space_group": "P-31c", "property": "effective masses", "method": {"name": "r²SCAN+rVV10 without spin–orbit coupling or phonons, as the bare bands' conductivity masses, averaged over each edge's carriers at 300 K", "program": "The DFT code and BoltzTraP2 26.3.1"}, "notes": ["A carrier's mass is the harmonic mean over directions.", "The distance to the next band is the least at one k-point, among the states within 0.1 eV of the edge.", "A density-of-states mass is that of one band with both spins which would hold as many carriers.", "The moments are held in their order, which a real crystal may have lost at 300 K. Another order, even of nearly the same energy, can halve or double a heavy mass.", "Values are capped at 50 mₑ. A heavier mass is only rough, and the interpolation's noise can make it far too light.", "In reality an actinide's 5f bands are much changed by spin–orbit coupling and by correlation, which are left out, so the figures for any edge that is made of them are only a rough guide.", "Coordinates of k are in the reciprocal axes of the conventional cell.", "The remaining notes are on the crystal's structure and ground state.", "Few compounds of Pa have been made, so a missing competing phase is likelier than usual.", "A partly filled 5f shell has several states in r²SCAN, and a calculation can end in one that is up to 0.1 eV per atom above the lowest, with another gap and another ranking of the magnetic orders.", "r²SCAN puts the filled 5f levels of protactinium too high and the empty ones too low, so the real gap may be much wider than r²SCAN's, as it was by 1.5 to 2 eV in our tests of three dioxides.", "With spin–orbit coupling a gap in r²SCAN+rVV10 is usually too narrow, so it needn't be nearer the real one than the gap without.", "r²SCAN+rVV10 can choose the wrong magnetic order, or give one to a crystal that really has none."], "caution": "Some of these results are doubtful; see the notes after them.", "structure": {"cell": {"a": 7.104, "c": 13.039}, "sites": [["Na", "2c", "1/3", "2/3", 0.25], ["Tl", "2b", 0, 0, 0], ["Pa", "2d", "2/3", "1/3", 0.25], ["Cl", "12i", 0.0131, 0.3763, 0.6334]], "relaxed_in": "r²SCAN+rVV10", "starting_structure": "a calculated one from the Alexandria database"}, "values": {"electron_mass_mₑ": 38, "electron_masses_by_direction_mₑ": {"in the ab plane": 32, "along c": "over 50"}, "electron_density_of_states_mass_mₑ": 18, "effective_density_of_conduction_states_at_300_K_per_cm3": 1.9e+21, "conduction_bottom_at": "near k = (0.33, 0.33, 0.4)", "distance_to_the_next_conduction_band_of_its_spin_eV": 0.0, "distance_to_the_conduction_bottom_of_the_other_spin_eV": 0.35, "hole_mass_mₑ": "over 50", "hole_masses_by_direction_mₑ": {"in the ab plane": "over 50", "along c": "over 50"}, "hole_density_of_states_mass_mₑ": 22, "effective_density_of_valence_states_at_300_K_per_cm3": 2.6e+21, "valence_top_at": "Γ", "distance_to_the_next_valence_band_of_its_spin_eV": 0.0, "distance_to_the_valence_top_of_the_other_spin_eV": 2.16}, "ground_state": {"method": "r²SCAN+rVV10", "program": "dft", "energy_above_hull_meV_per_atom": 18, "magnetic_order": "ferromagnetic", "kind_of_order_is_decided_in_this_method": false}, "notes_on_the_results": {"notes": ["Electrons, whose edge lies at a point near k = (0.33, 0.33, 0.4): 32.0 mₑ in the ab plane and 63 along c, with a harmonic mean of 38.3. Their density-of-states mass, that of one band with both spins which would hold as many carriers as all their valleys do, is 18.1 mₑ. Two bands of one spin meet at the edge, to within 5 meV. The other spin's edge lies about 0.35 eV higher.", "The valence band comes within 0.02 eV of its top at a point near k = (0.33, 0.33, 0.4) too.", "Holes, whose edge lies at Γ: 3600 mₑ in the ab plane and 2200 along c, with a harmonic mean of 3000. Their band comes within 0.02 eV of that edge at a point near k = (0.33, 0.33, 0.4), where the gap counts as direct. Their density-of-states mass, that of one band with both spins which would hold as many carriers as all their valleys do, is 22.1 mₑ. At the edge's own wavevector, the next band of its spin lies 0.01 eV lower. Among the states within 0.1 eV of the edge, that vertical distance falls to zero. The other spin's edge lies about 2.16 eV lower.", "The gap of these bands, 1.31 eV, is well under HSE06's, 3.41, so their edges may be other states than the real ones, or have other shapes.", "The interpolation failed our checks on a uniform k-mesh of 144 points, so these masses are from one of 320, with any finer points near the band edges.", "The remaining notes are on the crystal's structure and ground state.", "The ground state's moments on protactinium are the spins alone, without the orbital moments that spin–orbit coupling brings. The real moments on protactinium, and their order, may be quite different, or they may vanish.", "The magnetic order is undecided, since the lowest states are too close to rank with confidence. The spins lie 7.1 Å or more apart and hardly couple, so they would be paramagnetic at all but the lowest temperatures."], "on_the_method": {"known_error": "We have no test on magnets or on bands as narrow as its electrons' and holes', whose masses depend strongly on the functional, and whose real carriers often hop as small polarons."}}, "run_times": {"this_property": ["r²SCAN+rVV10 single point with band energies, 10 runs (18 atoms, 75 k-points, spin-polarised): from 12 s (bands at 1 k-point) to 97 s (bands at 320 k-points) on 16 vCPUs, summing to 7.5 min.", "BoltzTraP2, band interpolation and Boltzmann transport, 2 runs (18 atoms, 20 bands): 5 s (30 irreducible k-points) and 5 s (81 irreducible k-points) on 4 vCPUs (AMD EPYC).", "Together these used 2.0 vCPU-hours."]}}